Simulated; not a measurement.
{"formula": "BaSrGdNbO6", "space_group": "P-1", "property": "magnetic ordering temperature, exchange couplings and magnons", "method": {"name": "r²SCAN fit to collinear orders' energies, with a classical Monte Carlo", "program": "The DFT code and UppASD 6.0.2", "known_error": "Our tests had too few crystals with such spins to give its error."}, "notes": ["These values belong to the calculated collinear order, which may well not be the real one, and another order would have others.", "The couplings are from the energies of collinear orders, with the relaxed crystal held. 22 runs were made, in cells of up to 40 atoms. The k-meshes have 16 to 36 points.", "The Curie–Weiss temperature is much rougher than an ordering temperature, and can have the wrong sign where couplings compete.", "A coupling's neighbours are the number of such pairs that an atom of its first site has, on average.", "With the same couplings, quantum spins S would have mean-field and Curie–Weiss temperatures (S + 1)/S times as large as these classical ones.", "The model leaves out the spins' dipolar energy, which matters where they order at a few kelvin.", "An element's sites are numbered as they come in the structure.", "The remaining notes are on the crystal's structure and ground state.", "In a wide-gap oxide of Ti, V, Nb, Ta, Mo or W, the gap in r²SCAN is typically 0 to 15% below the measured edge of absorption, by our tests.", "r²SCAN can choose the wrong magnetic order, or give one to a crystal that really has none."], "caution": "The crystal's structure or ground state is in some doubt; see the notes after the results.", "structure": {"cell": {"a": 5.949, "b": 5.956, "c": 8.407, "alpha": 89.69, "beta": 89.77, "gamma": 89.71}, "sites": [["Ba", "2i", 0.0047, 0.516, 0.2502], ["Sr", "2i", 0.4972, 0.0245, 0.2492], ["Gd", "1a", 0, 0, 0], ["Gd", "1h", 0.5, 0.5, 0.5], ["Nb", "1b", 0, 0, 0.5], ["Nb", "1e", 0.5, 0.5, 0], ["O", "2i", 0.0729, 0.9865, 0.7327], ["O", "2i", 0.2066, 0.2605, 0.4759], ["O", "2i", 0.2366, 0.2965, 0.0197], ["O", "2i", 0.2619, 0.7967, 0.454], ["O", "2i", 0.3033, 0.7685, 0.0444], ["O", "2i", 0.4454, 0.5409, 0.7671]], "relaxed_in": "r²SCAN", "starting_structure": "a calculated one from the Alexandria database"}, "values": {"curie_temperature_K": 0.41, "mean_field_temperature_K": 0.55, "curie_weiss_temperature_K": 0.55, "model_keeps_the_order": true, "magnon_bandwidth_meV": 0.066, "spin_wave_stiffness_meV_Å2": 0.18, "exchange_stiffness_pJ_per_m": 0.0, "mean_spins_with_what_they_induce_μB": {"Gd1": 7.0, "Gd2": 7.0}, "chief_couplings": [{"pair": "Gd1–Gd2", "distance_Å": 5.94, "neighbours": 2, "J_meV": 0.02}, {"pair": "Gd1–Gd2", "distance_Å": 5.94, "neighbours": 4, "J_meV": 0.01}, {"pair": "Gd1–Gd2", "distance_Å": 5.98, "neighbours": 2, "J_meV": 0.02}, {"pair": "Gd1–Gd1", "distance_Å": 5.95, "neighbours": 4, "J_meV": 0.01}, {"pair": "Gd1–Gd1", "distance_Å": 8.4, "neighbours": 2, "J_meV": -0.01}, {"pair": "Gd2–Gd2", "distance_Å": 5.95, "neighbours": 4, "J_meV": 0.01}, {"pair": "Gd2–Gd2", "distance_Å": 8.4, "neighbours": 2, "J_meV": -0.01}]}, "ground_state": {"method": "r²SCAN", "program": "dft", "energy_above_hull_meV_per_atom": 13, "magnetic_order": "ferromagnetic", "kind_of_order_is_decided_in_this_method": false}, "notes_on_the_results": {"notes": ["They are fitted to E = −Σ J e·e over pairs of unit vectors, so a positive J favours parallel spins. There are 12 couplings, out to 8.4 Å, which take in those of longer bonds. Of the couplings, 2 are too small to tell from none, and taken as none. The fit misses the energies by 0.00 meV per spin, where those energies span 0.12 meV per spin.", "All of one atom's couplings add up to: Gd1 +0.14, Gd2 +0.14 meV.", "In the model this order is stable against every small turn, so no spiral, canting or other order lies lower.", "The magnons are from linear spin-wave theory without anisotropy. Their stiffness is the geometric mean of three principal values that run from 0.07 to 0.29 meV Å².", "The remaining notes are on the crystal's structure and ground state.", "The magnetic order is undecided, since the lowest states are too close to rank with confidence.", "The gap depends on the order: in r²SCAN and on the same k-points, another state, with opposed spins and no net moment, has a gap that is 0.09 eV wider."]}, "run_times": {"this_property": ["r²SCAN single point, 22 runs (spin-polarised): from 19 s (20 atoms, 36 k-points) to 88 s (40 atoms, 3×3×3 k-mesh) on 16 vCPUs (Intel Xeon), summing to 13 min.", "UppASD, classical Heisenberg Monte Carlo temperature scan with the model's ground state and spin waves (2 spins and 14 couplings per cell, supercells of some thousands of spins): 39 s on 16 vCPUs (AMD EPYC).", "Together these used 3.6 vCPU-hours."]}}